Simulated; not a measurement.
{"formula": "La3RuN", "space_group": "Pnma", "property": "relaxed structure and formation energy", "method": {"name": "r²SCAN", "program": "dft", "known_error": "On compounds other than oxides and halides in our tests, it missed measured formation enthalpies by 0.06 eV per atom and volumes by 1.6% on average. Its competing phases and elements may have used any of our builds. Put on one zero, their energies agreed within 0.13 meV per atom in nine of ten, but about one magnetic run in fifty ended in another state."}, "notes": ["A learned potential took the relaxation's first steps, and DFT finished it. No distortion of lower symmetry was looked for, except any that an order of spins or orbitals brings, so the crystal may be unstable against one.", "The hull is built from a list of measured and predicted phases of these elements, in the same method. Most of those were relaxed by a learned potential and then loosely by DFT, which in a few left the potential's cell as it was.", "In our tests the cohesive energies of 22 transition metals missed by 0.4 eV per atom on average, and a compound carries its elements' errors in proportion.", "The states at the Fermi level are averaged over about 0.1 eV.", "A label such as La1 counts that element's sites, in the structure's order.", "The formation energy is relative to double hcp La, hcp Ru and N₂ molecules.", "Our list of phases has no other structure of this formula, so none was compared."], "values": {"formation_energy_eV_per_atom": -0.788, "energy_above_hull_meV_per_atom": 16, "cohesive_energy_eV_per_atom": 5.36, "band_gap_eV": 0.0, "states_at_fermi_level_per_eV_per_atom": 0.54, "unenhanced_sommerfeld_coefficient_mJ_per_K2_per_mol_of_atoms": 1.27, "density_g_per_cm3": 7.42, "volume_Å3_per_atom": 23.82, "magnetic_order": "none", "dimensions_of_bonding": 3, "is_polar": false, "nearest_neighbours_Å": {"La–N": 2.56, "La–Ru": 2.77}, "neighbours": {"La1": "2 N at 2.56 Å, 2 Ru at 2.77 and 3.11 Å and 8 La at 3.53 to 3.80 Å", "La2": "2 N at 2.60 and 2.63 Å, 3 Ru (1 at 2.81, 1 at 3.28 and 1 at 3.41 Å) and 10 La at 3.53 to 3.80 Å", "Ru": "8 La at 2.77 to 3.41 Å", "N": "6 La (2 at 2.56, 2 at 2.60 and 2 at 2.63 Å) [NLa₆ octahedron, angles 86 to 94°]"}, "lowest_mixture_of_other_formulas": [{"formula": "La2Ru", "space_group": "Pnma", "share_of_atoms": 0.6, "formation_energy_eV_per_atom": -0.319, "structure_is_from": "OQMD"}, {"formula": "LaN", "space_group": "I4mm", "share_of_atoms": 0.4, "formation_energy_eV_per_atom": -1.531, "structure_is_from": "our own calculations"}], "energy_above_that_mixture_meV_per_atom": 16}, "structure": {"cell": {"a": 7.065, "b": 9.738, "c": 6.924}, "sites": [["La", "4c", 0.06, 0.25, 0.0959], ["La", "8d", 0.1825, 0.0556, 0.6836], ["Ru", "4c", 0.4335, 0.25, 0.9742], ["N", "4a", 0, 0, 0]], "relaxed_in": "r²SCAN", "before_relaxation": {"source": "a guess, made by putting other elements into another crystal's structure, and relaxing or resizing it with learned potentials", "space_group": "Pnma", "cell": {"a": 7.033, "b": 9.716, "c": 6.769}, "sites": [["La", "4c", 0.0526, 0.25, 0.1066], ["La", "8d", 0.1865, 0.0565, 0.6832], ["Ru", "4c", 0.4555, 0.25, 0.9827], ["N", "4a", 0, 0, 0]]}}, "notes_on_the_results": {"notes": ["The LaN in the mixture lies 12 meV per atom below a measured form, which is in space group Fm-3m (COD 1537959).", "No lower state came from starting with parallel spins."]}, "run_times": {"relaxation_and_ground_state": ["The learned potential PET-MAD, first guess at the structure, which DFT may not use (20 atoms): 15 s on 4 vCPUs (AMD EPYC).", "r²SCAN single point, 2 runs (20 atoms): 31 s (72 k-points, light settings) and 41 s (24 k-points, spin-polarised) on 4 vCPUs (AMD EPYC).", "r²SCAN single point, 3 runs (20 atoms): from 16 s (200 k-points) to 17 s (72 k-points, spin-polarised, light settings) on 16 vCPUs (AMD EPYC), summing to 50 s.", "r²SCAN relaxation (20 atoms, 90 k-points, 8 steps): 32 s on 16 vCPUs (AMD EPYC).", "r²SCAN single point with band energies (20 atoms, 96 k-points, bands at 114 k-points): 42 s on 16 vCPUs (AMD EPYC).", "Together these used 39 vCPU-minutes."]}}